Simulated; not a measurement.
{"formula": "WFe5Al2", "space_group": "I4/mmm", "property": "plasma frequency and Fermi velocity", "method": {"name": "r²SCAN", "program": "The DFT code and BoltzTraP2 26.3.1", "known_error": "In our tests on 28 metals, its plasma frequencies missed the measured ones by 13% in the median and were mostly too high, most of all in the magnets Fe and FeSn, at 1.7 and 2.6 times the measured."}, "notes": ["BoltzTraP2 interpolated the bands from 853 irreducible k-points. The sums over the Fermi surface are at 300 K, without spin–orbit coupling, averaged over magnetic domains. The plasma frequency is Drude's, unscreened. All electrons are taken to have one mean free path λ, which isn't calculated. Correlations that make electrons heavier are left out.", "These are the figures of the magnetic order that is given, and can change much with that order.", "The remaining notes are on the crystal's structure and ground state.", "r²SCAN puts the magnetic metals Cr, Fe and Co too low in energy beside many of their compounds, so one that has been made can seem unstable, most of all where that element is among its competing phases.", "r²SCAN can give a metal moments that are too large, or that the real one lacks, and can choose the wrong order."], "caution": "The crystal's structure or ground state is in some doubt; see the notes after the results.", "structure": {"cell": {"a": 4.206, "c": 11.44}, "sites": [["W", "2a", 0, 0, 0], ["Fe", "2b", 0, 0, 0.5], ["Fe", "8g", 0, 0.5, 0.1238], ["Al", "4e", 0, 0, 0.2513]], "relaxed_in": "r²SCAN", "starting_structure": "a calculated one from the Alexandria database"}, "values": {"plasma_frequency_eV": 2.12, "rms_fermi_velocity_1e5_m_per_s": 1.83, "resistivity_times_mean_free_path_1e-16_ohm_m2": 22.2, "lowest_plasma_frequency_eV": 1.95, "highest_plasma_frequency_eV": 2.2, "resistivity_times_mean_free_path_along_best_axis_1e-16_ohm_m2": 21.0, "resistivity_times_mean_free_path_along_worst_axis_1e-16_ohm_m2": 25.0}, "ground_state": {"method": "r²SCAN", "program": "dft", "energy_above_hull_meV_per_atom": 148, "magnetic_order": "antiferromagnetic", "kind_of_order_is_decided_in_this_method": false}, "notes_on_the_results": {"notes": ["The plasma frequency is 2.20 eV in the ab plane and 1.95 along c, with a root mean square of 2.12. On their own k-mesh, these sums have 0.65 states per eV and atom at the Fermi level.", "The resistivity times λ is 21.0 × 10⁻¹⁶ Ω m² in the ab plane and 25.0 along c, with a harmonic mean of 22.2.", "The remaining notes are on the crystal's structure and ground state.", "The magnetic order is undecided, since the lowest states are too close to rank with confidence.", "In its magnetic order, a distortion strains the crystal by up to 0.9% and shifts atoms by up to 0.03 Å, which is averaged out in the structure that is given."]}, "run_times": {"this_property": ["r²SCAN single point with band energies, 6 runs (16 atoms, 480 k-points, spin-polarised): from 41 s (bands at 111 k-points) to 75 s (bands at 320 k-points) on 16 vCPUs (AMD EPYC), summing to 6.3 min.", "BoltzTraP2, band interpolation and Boltzmann transport, 3 runs (16 atoms, 16 bands): from 5 s (111 irreducible k-points) to 9 s (853 irreducible k-points) on 4 vCPUs (AMD EPYC), summing to 19 s.", "Together these used 1.7 vCPU-hours."]}}